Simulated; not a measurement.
{"formula": "Ta2PdTe5", "space_group": "Cmcm", "property": "band gap", "method": {"name": "HSE06, without phonons or spin–orbit coupling, but for the values that name the coupling", "program": "dft", "known_error": "In our tests HSE06 closed several narrow gaps, of up to 0.3 eV, and an optical one of 0.75 eV. A zero can also be false where the real crystal has a lower symmetry."}, "notes": ["The calculation keeps the crystal's symmetry, so it could miss a gap that needs orbitals or charges to order, or atoms to pair."], "caution": "The crystal's structure or ground state is in some doubt; see the notes after the results.", "values": {"band_gap_eV": 0.0, "band_gap_with_spin_orbit_eV": 0.0}, "structure": {"cell": {"a": 3.714, "b": 14.158, "c": 16.82}, "sites": [["Pd", "4c", 0, 0.1875, 0.25], ["Ta", "8f", 0, 0.2899, 0.6146], ["Te", "4c", 0, 0.8235, 0.25], ["Te", "8f", 0, 0.067, 0.1296], ["Te", "8f", 0, 0.3423, 0.0508]], "relaxed_in": "r²SCAN+rVV10", "starting_structure": "a guess, made by putting other elements into another crystal's structure, and relaxing or resizing it with learned potentials"}, "ground_state": {"method": "r²SCAN+rVV10", "program": "dft", "energy_above_hull_meV_per_atom": 5, "band_gap_eV": 0.0, "band_gap_with_spin_orbit_eV": 0.0, "magnetic_order": "none"}, "notes_on_the_results": {"notes": ["The valence and conduction bands overlap, by at least 0.18 eV.", "When HSE06 is made self-consistent with spin–orbit coupling, any gap is still under 0.05 eV.", "The remaining notes are on the crystal's structure and ground state.", "The ground state's bands, in r²SCAN+rVV10, touch or overlap only slightly, and that functional can close a real gap.", "Spin–orbit coupling takes the ground state's density of states at the Fermi level from 0.13 to 0.16 per eV per atom."]}, "run_times": {"this_property": ["HSE06 single point with band energies (16 atoms, 40 k-points, bands at 8 k-points): 71 s on 32 vCPUs (Intel Xeon).", "HSE06 single point (16 atoms, 40 k-points): 47 s on 32 vCPUs (Intel Xeon).", "HSE06+SOC single point with band energies (16 atoms, 40 k-points, bands at 2 k-points): 36 min on 8 vCPUs (Intel Xeon).", "Together these used 5.8 vCPU-hours."]}}